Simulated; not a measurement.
{"formula": "HgGa4P4Se", "space_group": "R3m", "property": "point defect", "of": {"defect": "P vacancy", "site": ["P", "3a", 0, 0, 0.0494]}, "method": {"name": "r²SCAN supercell at one k-point, searched from several starting structures in PBEsol, corrected for its size, and set against HSE06's band edges", "program": "VASP 6.6.1, with our DFT code for the band edges and the permittivity, and pydefect 0.10.1 for the correction", "known_error": "Seven anion vacancies' levels were 0.6 eV from measured ones on average; formation energies were 0.5 eV off for Schottky and Frenkel pairs, nearly all in halides, and a like calculation of neutral oxygen vacancies was 0.8 eV off."}, "notes": ["The remaining notes are on the crystal's structure and ground state.", "With spin–orbit coupling a gap in r²SCAN is usually too narrow, so it needn't be nearer the real one than the gap without."], "caution": "Some of these results are doubtful; see the notes after them.", "values": {"host_band_gap_eV": 1.63, "stable_charges": [1, 0, -1, -2, -3], "further_charges_may_be_stable": true, "transition_levels": [{"charges": "+1/0", "above_valence_band_eV": 0.41, "below_conduction_band_eV": 1.22}, {"charges": "0/-1", "above_valence_band_eV": 0.99, "below_conduction_band_eV": 0.64}, {"charges": "-1/-2", "above_valence_band_eV": 1.45, "below_conduction_band_eV": 0.18}, {"charges": "-2/-3", "above_valence_band_eV": 1.5, "below_conduction_band_eV": 0.13}], "formation_energy_with_fermi_level_at_valence_band_top_eV": {"+1": 1.99, "0": 2.41, "-1": 3.4, "-2": 4.85, "-3": 6.35}, "formation_energy_with_fermi_level_in_mid_gap_eV": 2.41, "growth_for_these_energies": {"favours_the_defect": "most", "chemical_potentials_from_elements_at_0_K_eV": {"P": -0.01}, "in_equilibrium_with": ["the phases into which the crystal would decompose, in its place", "elemental Hg", "solid HgP₂ (structure by analogy)"]}, "unpaired_electrons": {"+1": 0, "0": 1, "-1": 0, "-2": 1, "-3": 0}}, "structure": {"cell": {"a": 3.904, "c": 49.27}, "sites": [["Hg", "3a", 0, 0, 0], ["Ga", "3a", 0, 0, 0.1919], ["Ga", "3a", 0, 0, 0.398], ["Ga", "3a", 0, 0, 0.5885], ["Ga", "3a", 0, 0, 0.795], ["P", "3a", 0, 0, 0.0494], ["P", "3a", 0, 0, 0.2399], ["P", "3a", 0, 0, 0.4461], ["P", "3a", 0, 0, 0.843], ["Se", "3a", 0, 0, 0.6374]], "relaxed_in": "r²SCAN", "starting_structure": "a calculated one, made by putting other elements into a structure from the Materials Project or the Crystallography Open Database and relaxing it with the learned potential PET-OMat"}, "ground_state": {"method": "r²SCAN", "program": "our DFT code", "energy_above_hull_meV_per_atom": 29, "magnetic_order": "none"}, "notes_on_the_results": {"notes": ["Charges from +3 to −3 were calculated, in a supercell of 70 atoms whose images lie 10.3 Å apart. There, at one mean-value k-point, away from Γ, VASP relaxed 20 defect structures with PBEsol, and then, with r²SCAN, the best at each charge that the defect held. A relaxation stops, often at its first step in the second functional, once it is predicted to gain under 4 meV more in the first or 8 meV in the second, and that gain is counted. One that runs out of steps may have up to 50 meV left. The size correction (after Kumagai and Oba) uses a static permittivity of 12.9 to 14.5 by axis. Of three sites it is on the one that is lowest at a charge of +3, by 1.02 and 1.09 eV in PBEsol. Its other charges were started only there, and on another site its levels may differ. Of the four sites that P has, only three were calculated.", "Aligned by the mean electrostatic potential, HSE06's valence-band top lies 0.26 eV below r²SCAN's, and its conduction-band bottom 0.20 eV above r²SCAN's, whose gap is 1.18 eV with the supercell's settings. These values leave out spin–orbit coupling, which narrows the ground state's gap by 0.11 eV. Unless it is said below, a deep level stays put while those edges move, so its depth changes by that edge's shift.", "At a charge of +1, one Hg atom nearby moves 1.6 Å towards the site, and then has 3 Ga at 3.02 to 3.22 Å and 3 Se at 3.47 to 3.62 Å. At a charge of 0, with one unpaired electron and 57% of the atoms' spin on two Ga and one Hg, one Hg atom nearby moves 2.3 Å, into the empty site, and then has 3 Ga at 2.62 to 2.75 Å. At a charge of −1, one Hg atom nearby moves 1.4 Å towards the site, and then has 3 Ga at 2.63 to 3.07 Å. At a charge of −2, with one unpaired electron and 52% of the atoms' spin on two Ga and one Hg, one Hg atom nearby moves 1.3 Å towards the site, and then has 3 Ga at 2.65 to 3.04 Å and 1 Se at 3.18 Å. At a charge of −3, one Hg atom nearby moves 1.1 Å towards the site, and then has 3 Ga at 2.78 to 3.02 Å and 3 Se at 3.03 to 3.26 Å.", "These energies put the crystal 29 meV per atom above its competing phases of other formulas, which is within the functional's error, so it is taken as level with them, which narrows the chemical potentials' range or fixes them.", "At a charge of −1 the defect can capture a hole from the valence-band top, which frees 0.99 eV. Its luminescence isn't settled, since with the atoms held the charge of 0 didn't stay on the defect, so these numbers are only for information. The atoms then move, by 18.5 amu^½ Å in mass-weighted distance, and give 0.76 eV to phonons, so the emission peaks at 0.23 eV. Of that relaxation, 0.04 eV is the correction for the cell's size, mostly for the ions' polarisation beyond it. The motion and its forces are only those within the cell. By the forces that set off that motion, the phonons' mean energy is 6 meV, and so the Huang–Rhys factor is 125. That makes the band 0.16 eV wide at half its height in the cold, and 0.47 eV at 300 K. The two states' parabolas cross 0.02 eV up, which is the classical barrier to capture without light. Any error in HSE06's gap passes into these energies.", "That near the conduction-band bottom, and at so high a charge, (−1/−2) and (−2/−3) may not lie in the gap at all, given the error of the correction for the cell's size.", "With the Fermi level at the valence-band top, Se on P's site and a distant vacancy of Se together cost 1.7 eV less, so there this vacancy may turn into such a pair.", "The level (−1/−2) lies inside r²SCAN's own conduction band, and would leave the gap if it moved with that edge to HSE06's. The level (−2/−3) lies inside r²SCAN's own conduction band, and would leave the gap if it moved with that edge to HSE06's. The charge −2 is stable by only 0.03 eV, which is within this method's error, so it may not be stable at all. At a charge of 0 it has in effect become Hg on P's site beside a vacancy of Hg. No barrier to that change was calculated, so a plain vacancy may persist, with other levels. Only the nearest neighbours are listed, so longer bonds may be left out.", "The remaining notes are on the crystal's structure and ground state.", "Without spin–orbit coupling, a narrow gap in r²SCAN of a compound of Sb, Te, Hg or Tl can be too wide as well as too narrow."]}, "run_times": {"this_property": ["Our DFT code, r²SCAN single point (10 atoms, 49 k-points): 11 s on 4 vCPUs (AMD EPYC).", "Our DFT code, HSE06 single point with band energies (10 atoms, 100 k-points, bands at 2 k-points): 40 min on 16 vCPUs (AMD EPYC).", "Our DFT code, r²SCAN single point with band energies (10 atoms, 121 k-points, bands at 4 k-points): 13 s on 4 vCPUs (AMD EPYC).", "Our DFT code, r²SCAN DFPT Γ-point phonons, permittivity and Born charges with their ground state (10 atoms, 128 k-points, 1,024-point k-mesh for the density and further k-points of its own for the field's response): 2.3 min on 16 vCPUs (AMD EPYC).", "pydefect, finite-size charge corrections, 22 runs: 2 to 3 s each on 4 vCPUs (AMD EPYC), summing to 59 s.", "Its runs, timed or not, include those on the perfect crystal, and any on an element, but not those behind its hull of competing phases."]}}